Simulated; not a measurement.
{"formula": "Fe5NiAl6", "space_group": "Cmmm", "property": "orbital make-up of the electronic states", "method": {"name": "r²SCAN, with Löwdin's projections of the states", "program": "our DFT code", "known_error": "In our tests on 61 crystals, our DFT code and VASP agreed within 0.05 eV on a centre and 1 point on a share nine times in ten, but another choice of orbitals often changes a share by 10 to 60% of itself, and typically moves a centre by 0.1 eV, or by 0.3 for an early metal's d and 0.7 for a metal's p."}, "notes": ["Our DFT code projects the states on free atoms' orbitals, made orthogonal by Löwdin's method, and our own script averages over energy, so counts and shares are approximate.", "A shell's centre is the mean energy of the middle 80% of its filled states, over all its element's atoms, and its marks are the means around their 10% and 90% points. Its count includes its share of the bonds, so a formally empty shell has one too.", "Energies are from the Fermi level, and states are counted down to −12 eV, or −17 for Al 3p. A shell may have gaps between its marks, so its centre is a mean and needn't be a level. Weight in a distant band can pull a mark far out, and the centre too.", "Densities of states are of both spins, and are converged to about 5%, except beside narrow peaks and in dips. Those at the Fermi level are averaged over about 0.1 eV, so beside a steep edge they take in its tail.", "The rest of the states lies in shells that aren't named, such as most elements' outer s, or in no orbital, as between the atoms. Most metals' empty p shells aren't projected on, so their neighbours' counts and shares take in part of that weight.", "The remaining notes are on the crystal's structure and ground state.", "r²SCAN puts the magnetic metals Cr, Fe and Co too low in energy beside many of their compounds, so one that has been made can seem unstable, most of all where that element is among its competing phases.", "r²SCAN can give a metal moments that are too large, or that the real one lacks, and can choose the wrong order."], "caution": "The crystal's structure or ground state is in some doubt; see the notes after the results.", "values": {"filled_shells": {"Fe 3d": {"electrons_per_atom": 6.9, "centre_eV": -2.65, "lower_mark_eV": -4.5, "upper_mark_eV": -0.7}, "Ni 3d": {"electrons_per_atom": 8.9, "centre_eV": -2.28, "lower_mark_eV": -3.9, "upper_mark_eV": -1.0}, "Al 3p": {"electrons_per_atom": 2.5, "centre_eV": -4.24, "lower_mark_eV": -8.2, "upper_mark_eV": -1.2}}, "states_at_the_fermi_level_per_eV_per_atom": 0.42, "mean_states_per_eV_per_atom_in_ranges_from_the_fermi_level": {"−1.5 to 0 eV": 0.62, "−0.3 to 0 eV": 0.6, "0 to 0.3 eV": 0.38, "0 to 1.5 eV": 0.63}, "shares_at_the_fermi_level_percent": {"Fe 3d": 71, "Al 3p": 16, "Ni 3d": 5, "the rest": 9}, "states_at_the_fermi_level_per_eV_per_atom_of_its_element": {"Fe 3d": 0.71, "Ni 3d": 0.25, "Al 3p": 0.13}}, "structure": {"cell": {"a": 3.782, "b": 11.419, "c": 6.991}, "sites": [["Fe", "2a", 0, 0, 0], ["Fe", "4i", 0, 0.3349, 0], ["Fe", "4j", 0, 0.3338, 0.5], ["Ni", "2d", 0, 0, 0.5], ["Al", "4l", 0, 0.5, 0.2622], ["Al", "8n", 0, 0.1661, 0.2581]], "relaxed_in": "r²SCAN", "starting_structure": "a calculated one from the Alexandria database"}, "ground_state": {"method": "r²SCAN", "program": "our DFT code", "energy_above_hull_meV_per_atom": 44, "magnetic_order": "ferrimagnetic"}, "notes_on_the_results": {"notes": ["Within 1.5 eV of the Fermi level the density of states, per eV and atom and averaged over about 0.1 eV, is highest (0.88) at the lower end of that range. Within 1.5 eV of the Fermi level it is lowest (0.37) at +0.30 eV.", "The remaining notes are on the crystal's structure and ground state.", "The crystal's relaxation moved far from the starting structure."]}, "run_times": {"this_property": ["Our DFT code, r²SCAN single point with density of states (12 atoms, 500 k-points, 3,240-point k-mesh for the density of states, spin-polarised): 79 s on 16 vCPUs (AMD EPYC)."]}}